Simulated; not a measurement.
{"formula": "Sr6Ga2N", "space_group": "Fm-3m", "property": "magnetic ground state among collinear orders", "method": {"name": "r²SCAN", "program": "dft", "known_error": "On metals with no moment on V to Ni or in an f shell in our tests, it told rightly whether a magnet has a net moment or is an antiferromagnet in 4 of 7, gave moments to 7 of 18 that have no magnetic order, and made weak magnets' moments several times too large. Its competing phases and elements may have used any of our builds. Put on one zero, their energies agreed within 0.13 meV per atom in nine of ten, but about one magnetic run in fifty ended in another state."}, "notes": ["The moments are spins alone, and a site's is that within a sphere whose radius is about 0.4 of its atom's shortest bond.", "r²SCAN can give a metal moments that are too large, or that the real one lacks, and can choose the wrong order."], "caution": "Some of these results are doubtful; see the notes after them.", "structure": {"cell": {"a": 10.565}, "sites": [["Sr", "24e", 0.2392, 0, 0], ["Ga", "8c", 0.25, 0.25, 0.25], ["N", "4a", 0, 0, 0]], "relaxed_in": "r²SCAN", "starting_structure": "a guess, made by putting other elements into a known structure and scaling its cell"}, "values": {"magnetic_order": "ferromagnetic", "kind_of_order_is_decided_in_this_method": true, "net_moment_μB_per_formula_unit": 2.53, "magnetisation_T": 0.1, "site_moments_μB": {"Sr": 0.04, "Ga": 0.37}, "spin_polarisation_at_fermi_level_percent": -44, "list_of_orders": [{"order": "parallel spins", "energy_meV_per_magnetic_atom": 0}, {"order": "spins opposed in half of the Ga–Ga pairs at 5.28 Å (0.2 μB on Ga)", "energy_meV_per_magnetic_atom": 6.0}, {"order": "spins opposed in 1/6 of the Ga–Ga pairs at 5.28 Å", "energy_meV_per_magnetic_atom": 45}, {"order": "spins opposed in 1/3 of the Ga–Ga pairs at 5.28 Å (0.2 μB on Ga)", "energy_meV_per_magnetic_atom": 109}]}, "ground_state": {"method": "r²SCAN", "program": "dft", "energy_above_hull_meV_per_atom": 58}, "notes_on_the_results": {"notes": ["By their coarse meshes of k-points, the list's energies can be several meV off.", "The polarisation is averaged over about 0.1 eV, and is negative since it favours the minority spin.", "Another structure of this formula, one from Alexandria in space group P2_1/c, lies 43 meV per atom below the crystal.", "This is the lowest state found from seven collinear starts. The list's distances and energies, per Ga, are from rougher runs with fewer k-points, on the structure relaxed from parallel spins. With the two compared states relaxed and with the full k-points, the best other state of short period (spins opposed in 1/3 of the pairs at 5.28 Å) lies 111 meV per Ga higher. Most of the moment lies outside the spheres of the atoms that count as magnetic, so these energies aren't couplings between those atoms' spins. An order that turns over less often, as with two layers up and two down, or unevenly, as with one spin in four, lies closer to parallel spins, at +7.1 meV per Ga with the full k-points, but isn't counted as the best other state. At least one more order whose period is longer than the shortest in its direction lies closer too, and isn't counted either. The list leaves out further states, from +114 up."]}}